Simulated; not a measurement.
{"material": "amorphous SiO₂/largely crystalline HfO₂ with an oxide layer of Ho, at 10.9×10¹⁴ cations/cm²", "family": "thinner and thicker dipole layers between amorphous silica and largely crystalline hafnia", "design": {"dopant": "Ho", "codopant": null, "share": 50, "cations": 12}, "added_cations_1e14_per_cm2": {"Ho": 10.88}, "method": "Learned potentials made this structure. NEP89 quenched the two films, and PET-MAD relaxed them, and then, with every mass set to 25 u, melted the middle of the stack at 5000 K, held it at 3200 K for 4.5 ps, cooled it to 1400 K in 9 ps and then to 100 K, and relaxed it. r²SCAN in our DFT code at 500 eV (PAW, Γ point, dipole correction) then relaxed it for up to 12 steps, towards 0.12 eV/Å. Atoms tagged 0 stayed where the potentials put them, and those tagged 2 moved as one body. The undoped stacks' and crystalline oxides' values were calculated beforehand in our DFT code, with the same PAW files. A threshold shift is the vacuum step of a blank, which is the same stack with a layer of HfO₂, less this stack's. The learned potential is poor for open 4f shells, so it melted Y in place of Ho, and only the DFT relaxation tells the two apart. There Ho is trivalent, with its 4f electrons held in the core, so their levels are left out of the gap. The blank's layer has as many cations as this one. What HSE06 adds to the blank is taken from a blank with eight. No cell was tested for whether bonds still join the silica to the hafnia.", "check_against_measurements": "At this dose the method failed its check. With La, Al and Y, mean shifts from the blank were 0.37 V off, where predicting no shift gives 0.29, though the three came out in the measured order. From the stack with no layer, which wasn't the check's zero, they were 0.20 V off. The measured values were interpolated or scaled from other doses, and the other elements and quantities are unchecked at this one. No measured shift was compared for Ho.", "limits": "There is no silicon channel, gate metal or fixed charge, and the layer was put at the interface by hand. The potentials have no explicit long-range electrostatics. PET-MAD's energies favour large dipoles more than r²SCAN's do, so it probably exaggerates differences between layers. The slab's free faces can set its gap. The melt's height is fixed by an assumed volume for each oxide, which the added thickness mostly repeats.", "note": "This is one small glass. Its step scatters from glass to glass by 0.6 to 1.2 V, depending on the layer, so only the mean of many is a prediction. A state's shares are as our DFT code divides it among the atoms, and another division would give other shares.", "caution": "Some of these results are doubtful; see the notes after them.", "zero_of_the_shifts": "The blank only adds HfO₂ to HfO₂, which should shift nothing, yet its vacuum step lies 0.41 ± 0.05 V from that of the stack with no layer, for an unknown cause. So the zero of these shifts is unsure by about that much, and those from the blank were mostly more negative than the measured ones.", "threshold_shift_of_all_cells_V": {"mean": -0.715, "standard_error": 0.075, "cells": 128, "mean_from_the_stack_with_no_layer": -0.305}, "r2SCAN": {"vacuum_step_hafnia_less_silica_eV": 0.662, "slab_gap_eV": 3.364, "highest_filled_state_shares": {"O": 0.95, "Si": 0.0, "Hf": 0.05, "Ho": 0.0}, "lowest_empty_state_shares": {"O": 0.62, "Si": 0.17, "Hf": 0.01, "Ho": 0.21}, "threshold_shift_V": -2.539, "largest_force_left_eV_per_angstrom": 0.568, "dopants": {"Ho": {"effective_coordination_number": 5.28, "oxygen_bond_angstrom": 2.237, "share_of_its_oxygens_on_Si": 0.4, "share_of_its_oxygens_on_Hf": 0.6}}, "Si_O_Si_bridges": 40, "oxygens_on_one_Si": 16, "O_O_bonds": 0}, "structure_from_the_learned_potentials": {"cell_angstrom": [10.5, 10.5, 31.0], "elements": "O O O O O O Si O O O O Si O Si O O O O O O Si Si O O O Si O O Si Si O O Si O O O Si Si O O O Si O Si O Si O O O O O Si Si Si O O Si Si O Si O Si O Si O O O Si O O O Si O O O Hf O O O Hf Hf Hf O O O Hf Hf O O O O O O O O O O O Hf O O Hf O Hf O Hf O O Hf Hf O O Hf O O Hf Hf Hf O O O O O Hf Hf Hf O O O O O O Hf O O O Hf Hf O O Hf Hf O O Ho O Ho Ho Ho O O O Ho O O Ho O O O O O O Ho Ho O O O Ho Ho O Ho Ho O O", "tags": "100011010110110101000100011010111101001101001011100110001101101100100010121122221211212212122221111112212112212121122112222121111212211211122212111111111111111111111111111111", "positions_angstrom": [[0.871, 5.52, 10.519], [0.661, 9.747, 8.363], [6.392, 0.08, 6.098], [7.056, 6.276, 7.988], [8.452, 10.318, 10.311], [6.539, 4.489, 9.866], [3.548, 4.322, 8.61], [3.21, 0.894, 12.405], [1.014, 5.761, 5.74], [1.81, 9.543, 11.057], [3.874, 6.342, 13.925], [2.032, 4.522, 6.039], [2.858, 6.956, 11.577], [7.048, 9.455, 10.114], [0.21, 8.219, 6.245], [8.684, 2.243, 9.682], [8.786, 9.761, 7.088], [3.484, 5.285, 9.858], [6.623, 9.384, 8.513], [3.448, 2.837, 9.257], [7.683, 5.137, 8.919], [2.781, 7.296, 13.153], [4.848, 4.446, 7.641], [6.923, 8.059, 6.163], [3.56, 4.6, 5.387], [10.246, 6.403, 9.724], [2.254, 4.465, 12.291], [0.083, 6.417, 8.152], [1.446, 10.315, 9.69], [8.781, 2.547, 8.113], [7.506, 8.06, 10.795], [0.784, 3.769, 14.345], [2.203, 10.128, 12.571], [3.131, 8.9, 13.256], [0.452, 0.403, 5.985], [7.548, 3.759, 12.176], [10.4, 6.648, 6.542], [6.131, 1.59, 6.666], [9.168, 1.667, 12.179], [8.744, 6.387, 12.472], [1.228, 3.154, 5.59], [7.784, 2.317, 12.902], [7.602, 1.926, 7.225], [0.953, 1.858, 6.551], [10.091, 7.771, 10.589], [5.069, 4.354, 6.034], [8.833, 5.666, 9.917], [5.797, 10.058, 10.907], [4.961, 3.423, 11.731], [2.431, 1.623, 7.161], [10.278, 2.245, 7.605], [9.338, 1.115, 10.648], [8.319, 9.749, 16.301], [3.51, 1.493, 8.353], [5.62, 2.829, 5.714], [5.017, 1.381, 7.819], [5.481, 6.321, 13.585], [6.207, 4.387, 11.472], [8.871, 6.285, 6.055], [2.442, 5.485, 11.075], [0.419, 0.98, 10.237], [7.275, 6.494, 6.396], [5.767, 5.808, 12.074], [8.852, 7.829, 11.715], [2.263, 4.556, 7.651], [8.531, 4.134, 7.981], [7.212, 9.68, 15.148], [10.399, 9.663, 6.918], [6.222, 5.468, 5.642], [3.064, 0.186, 9.162], [0.944, 10.407, 13.515], [7.186, 9.444, 6.977], [9.443, 5.508, 14.993], [4.069, 10.187, 25.6], [0.684, 1.055, 21.96], [9.398, 7.471, 21.514], [9.306, 2.54, 23.599], [7.566, 7.746, 25.555], [7.571, 10.189, 25.603], [5.817, 3.788, 25.183], [5.83, 2.465, 21.473], [7.568, 1.129, 24.078], [2.081, 1.241, 19.774], [7.391, 1.308, 21.851], [4.067, 2.494, 25.55], [2.044, 2.44, 21.412], [4.072, 6.374, 24.077], [9.319, 0.01, 23.789], [6.496, 6.899, 19.506], [4.066, 4.937, 25.608], [8.421, 8.792, 20.435], [2.312, 2.534, 23.598], [0.572, 4.934, 25.613], [9.314, 7.788, 23.597], [5.821, 0.011, 23.786], [6.052, 4.249, 20.766], [3.873, 9.655, 17.955], [2.644, 9.375, 20.347], [0.964, 5.211, 20.146], [7.579, 6.7, 22.014], [9.688, 6.278, 19.875], [5.821, 9.039, 25.175], [5.814, 2.537, 23.595], [3.298, 0.473, 16.374], [7.567, 4.938, 25.612], [9.903, 2.83, 18.751], [4.61, 0.718, 15.001], [0.562, 2.492, 25.553], [9.316, 3.788, 25.187], [5.93, 7.678, 21.236], [5.82, 5.258, 23.793], [3.956, 1.568, 21.787], [7.568, 6.377, 24.083], [4.143, 6.939, 21.85], [0.466, 8.814, 21.612], [2.322, 9.036, 25.176], [0.572, 6.371, 24.08], [0.629, 10.311, 20.259], [3.728, 1.734, 17.889], [2.328, 7.783, 23.591], [7.561, 2.495, 25.556], [4.076, 7.744, 25.548], [9.32, 5.261, 23.8], [2.308, 7.768, 21.463], [4.068, 1.125, 24.075], [0.677, 4.908, 16.259], [0.754, 6.309, 21.944], [5.523, 9.485, 20.524], [0.928, 6.841, 16.631], [0.577, 7.742, 25.547], [5.692, 1.495, 19.703], [2.32, 5.256, 23.79], [9.319, 9.04, 25.18], [8.042, 5.76, 17.508], [2.667, 4.442, 16.116], [0.57, 10.183, 25.606], [6.788, 4.956, 19.037], [4.039, 0.295, 19.566], [0.931, 4.384, 18.248], [2.317, 0.008, 23.787], [0.568, 1.124, 24.08], [2.318, 3.787, 25.183], [8.091, 3.366, 18.882], [5.821, 7.786, 23.591], [2.118, 8.179, 17.994], [9.662, 0.969, 19.379], [8.768, 7.68, 18.382], [4.777, 1.444, 11.115], [0.007, 5.224, 12.979], [6.427, 5.526, 14.639], [5.497, 4.39, 17.722], [0.218, 3.389, 20.594], [10.416, 1.718, 14.788], [1.275, 6.998, 13.675], [2.026, 1.747, 15.455], [2.903, 3.343, 14.265], [0.297, 8.96, 18.742], [7.788, 9.781, 17.813], [9.843, 3.17, 16.656], [2.257, 6.726, 19.702], [2.738, 4.044, 20.344], [5.987, 7.844, 13.619], [7.841, 4.256, 16.0], [5.716, 10.021, 13.692], [9.008, 8.214, 16.176], [8.258, 2.572, 14.413], [9.636, 0.093, 15.896], [7.991, 7.285, 14.466], [3.464, 3.811, 18.146], [2.048, 9.402, 16.118], [0.434, 8.686, 15.034], [7.506, 0.21, 19.886], [9.039, 8.759, 13.022], [6.519, 1.357, 12.67]]}, "structure_after_r2SCAN": {"cell_angstrom": [10.5, 10.5, 31.0], "elements": "O O O O O O Si O O O O Si O Si O O O O O O Si Si O O O Si O O Si Si O O Si O O O Si Si O O O Si O Si O Si O O O O O Si Si Si O O Si Si O Si O Si O Si O O O Si O O O Si O O O Hf O O O Hf Hf Hf O O O Hf Hf O O O O O O O O O O O Hf O O Hf O Hf O Hf O O Hf Hf O O Hf O O Hf Hf Hf O O O O O Hf Hf Hf O O O O O O Hf O O O Hf Hf O O Hf Hf O O Ho O Ho Ho Ho O O O Ho O O Ho O O O O O O Ho Ho O O O Ho Ho O Ho Ho O O", "tags": "100011010110110101000100011010111101001101001011100110001101101100100010121122221211212212122221111112212112212121122112222121111212211211122212111111111111111111111111111111", "positions_angstrom": [[0.899, 5.644, 10.498], [0.661, 9.747, 8.363], [6.392, 0.08, 6.098], [7.056, 6.276, 7.988], [8.552, 10.298, 10.251], [6.555, 4.485, 9.898], [3.548, 4.322, 8.61], [3.094, 0.96, 12.203], [1.014, 5.761, 5.74], [1.772, 9.487, 11.012], [4.051, 6.325, 13.829], [2.032, 4.522, 6.039], [2.979, 7.003, 11.51], [7.12, 9.467, 10.087], [0.21, 8.219, 6.245], [8.678, 2.221, 9.666], [8.786, 9.761, 7.088], [3.528, 5.365, 9.78], [6.623, 9.384, 8.513], [3.448, 2.837, 9.257], [7.683, 5.137, 8.919], [2.922, 7.286, 13.094], [4.848, 4.446, 7.641], [6.923, 8.059, 6.163], [3.56, 4.6, 5.387], [10.224, 6.475, 9.732], [2.343, 4.495, 12.136], [0.083, 6.417, 8.152], [1.487, 10.311, 9.666], [8.781, 2.547, 8.113], [7.484, 8.03, 10.733], [1.151, 3.909, 14.267], [2.234, 10.129, 12.482], [3.096, 8.898, 13.222], [0.452, 0.403, 5.985], [7.787, 3.887, 12.126], [10.4, 6.648, 6.542], [6.131, 1.59, 6.666], [9.428, 1.756, 12.073], [8.892, 6.534, 12.643], [1.228, 3.154, 5.59], [8.132, 2.464, 12.853], [7.602, 1.926, 7.225], [0.953, 1.858, 6.551], [10.034, 7.822, 10.611], [5.069, 4.354, 6.034], [8.83, 5.693, 9.918], [5.96, 10.141, 10.96], [5.122, 3.518, 11.97], [2.431, 1.623, 7.161], [10.278, 2.245, 7.605], [9.435, 1.113, 10.581], [8.797, 9.903, 16.273], [3.51, 1.493, 8.353], [5.62, 2.829, 5.714], [5.017, 1.381, 7.819], [5.711, 6.307, 13.656], [6.364, 4.462, 11.541], [8.871, 6.285, 6.055], [2.483, 5.572, 10.986], [0.5, 1.025, 10.142], [7.275, 6.494, 6.396], [5.987, 5.918, 12.092], [8.783, 7.881, 11.748], [2.263, 4.556, 7.651], [8.531, 4.134, 7.981], [7.572, 9.768, 15.281], [10.399, 9.663, 6.918], [6.222, 5.468, 5.642], [3.064, 0.186, 9.162], [0.993, 10.416, 13.453], [7.186, 9.444, 6.977], [9.792, 5.558, 14.989], [4.609, 10.422, 25.384], [1.241, 1.288, 21.707], [9.916, 7.705, 21.321], [9.845, 2.776, 23.382], [8.105, 7.982, 25.338], [8.111, 10.425, 25.386], [6.356, 4.024, 24.966], [6.351, 2.684, 21.26], [8.108, 1.365, 23.861], [2.655, 1.556, 19.473], [7.912, 1.542, 21.637], [4.606, 2.73, 25.333], [2.609, 2.669, 21.214], [4.611, 6.61, 23.86], [9.858, 0.246, 23.572], [6.977, 7.174, 19.322], [4.605, 5.173, 25.392], [8.813, 8.99, 20.324], [2.851, 2.77, 23.381], [1.111, 5.169, 25.396], [9.853, 8.024, 23.38], [6.36, 0.247, 23.569], [6.675, 4.466, 20.582], [4.429, 9.783, 17.654], [3.145, 9.629, 20.034], [1.454, 5.462, 19.978], [8.113, 6.903, 21.804], [10.162, 6.508, 19.647], [6.36, 9.275, 24.958], [6.354, 2.773, 23.378], [3.879, 0.529, 15.953], [8.106, 5.174, 25.396], [10.304, 3.119, 18.625], [5.021, 0.493, 14.396], [1.101, 2.727, 25.336], [9.855, 4.024, 24.97], [6.488, 7.971, 21.083], [6.36, 5.494, 23.576], [4.482, 1.817, 21.585], [8.108, 6.613, 23.866], [4.68, 7.235, 21.607], [0.982, 9.079, 21.34], [2.862, 9.272, 24.959], [1.112, 6.607, 23.864], [1.162, 10.585, 19.989], [4.351, 1.83, 17.45], [2.867, 8.019, 23.374], [8.1, 2.731, 25.339], [4.615, 7.98, 25.332], [9.859, 5.497, 23.584], [2.831, 8.047, 21.238], [4.608, 1.361, 23.858], [1.151, 5.094, 16.104], [1.282, 6.573, 21.731], [6.02, 9.739, 20.275], [1.468, 7.029, 16.485], [1.116, 7.978, 25.33], [6.212, 1.734, 19.462], [2.859, 5.492, 23.574], [9.859, 9.276, 24.964], [8.146, 6.152, 17.081], [3.075, 4.546, 15.955], [1.109, 10.419, 25.389], [7.069, 5.225, 18.793], [4.59, 0.491, 19.211], [1.371, 4.591, 18.084], [2.856, 0.244, 23.57], [1.107, 1.359, 23.863], [2.857, 4.023, 24.966], [8.484, 3.759, 18.354], [6.36, 8.022, 23.374], [2.61, 8.426, 17.85], [10.105, 1.259, 19.214], [9.07, 7.852, 18.284], [4.936, 1.468, 11.448], [0.118, 5.241, 12.953], [6.636, 5.403, 14.634], [5.614, 4.677, 17.706], [0.668, 3.652, 20.416], [10.932, 1.826, 14.712], [1.433, 6.918, 13.639], [2.611, 1.866, 15.092], [3.267, 3.63, 14.014], [0.753, 9.21, 18.547], [8.283, 9.949, 17.785], [10.402, 3.253, 16.532], [2.719, 6.98, 19.515], [3.202, 4.294, 20.154], [6.207, 7.808, 13.878], [8.363, 4.211, 16.027], [6.614, 9.912, 13.457], [9.488, 8.373, 16.126], [8.726, 2.722, 14.32], [10.062, 0.274, 15.837], [8.184, 7.191, 14.794], [3.741, 3.808, 17.962], [2.438, 9.65, 15.996], [0.866, 8.758, 15.033], [7.991, 0.412, 19.755], [8.703, 8.986, 12.909], [6.885, 1.496, 12.608]]}, "notes_on_the_results": {"known_limit": "Where our DFT code holds a lanthanide's 4f shell in the core, it uses pslibrary's PAW files with an added f projector. That projector was set by agreement with VASP, so a repeat in VASP isn't wholly independent. "}, "run_times": ["melt and quench of 2 cells with the learned potential PET-MAD, 64 runs (174 atoms): 2,765 to 5,926 s each on 4 vCPUs (AMD EPYC, Intel Xeon).", "r²SCAN relaxation in our DFT code, 128 runs (174 atoms): 174 to 1,104 s each on 16 vCPUs (AMD EPYC, Intel Xeon).", "HSE06 single point in our DFT code, 4 runs (174 atoms): 585 to 1,023 s each on 16 vCPUs (AMD EPYC, Intel Xeon)."]}